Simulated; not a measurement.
{"formula": "Mg3Ga", "space_group": "Pm-3m", "property": "electric field gradients and quadrupole couplings", "method": {"name": "r²SCAN", "program": "dft", "known_error": "In our tests on 74 crystals, 83 quadrupole couplings of various elements lay typically 10% from the measured ones, and within 25% four times in five, though small ones can be far off."}, "notes": ["The gradients are for atoms at rest. Vzz is the tensor's principal value of largest size. A coupling is the size of eQVzz/h, for the isotope's tabulated quadrupole moment Q (Stone, IAEA, INDC(NDS)-0833, 2021)."], "values": {"sites": {"Mg": {"Vzz_1e21_V_per_m2": -0.25, "asymmetry": 0.0, "Vzz_axis": "along ⟨100⟩", "isotope": "25Mg", "quadrupole_coupling_size_MHz": 1.21, "highest_NQR_line_MHz": 0.362}, "Ga": {"Vzz_1e21_V_per_m2": 0.0}}}, "structure": {"cell": {"a": 4.314}, "sites": [["Mg", "3c", 0, 0.5, 0.5], ["Ga", "1a", 0, 0, 0]], "relaxed_in": "r²SCAN", "starting_structure": "a calculated one from the Materials Project"}, "ground_state": {"method": "r²SCAN", "program": "dft", "energy_above_hull_meV_per_atom": 45, "magnetic_order": "none"}, "notes_on_the_results": {"notes": ["Among the atoms of Mg, Vzz lies along 3 different directions.", "The remaining notes are on the crystal's structure and ground state.", "Another structure of this formula, one built by analogy with a form of Mg₃In, in space group R-3m, lies 9 meV per atom below the crystal."]}, "run_times": {"this_property": ["r²SCAN single point with electric field gradients, 2 runs (4 atoms): 15 s (5,324 k-points) and 17 s (13,500 k-points) on 4 vCPUs (Intel Xeon)."]}}